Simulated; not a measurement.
{"formula": "Cu2MgSnTe4", "space_group": "I-4", "property": "surface energy and band edges", "of": {"face": "(1 1 2)", "terminations": ["2 Te, with 2 Te at 0.22 Å and Cu2MgSn at 1.00 Å beneath it as cut", "Cu2MgSn, with 2 Te at 0.78 Å beneath it as cut"]}, "method": {"name": "r²SCAN+rVV10 on a slab", "program": "dft"}, "notes": ["The cut breaks 3.0 Cu–Te (2.56 to 2.58 Å), 1.5 Mg–Te (2.77 Å) and 1.5 Sn–Te (2.80 Å) bonds per nm², for the two new faces together.", "The slab's two sides differ, so its energy and stress are their means, and any pair of numbers is in the order of the terminations.", "The slab is bare and stoichiometric. A learned potential (PET-OMat) chose its cut.", "The values leave out spin–orbit coupling.", "The remaining notes are on the crystal's structure and ground state.", "The ground state's two gaps alone don't show whether spin–orbit coupling has inverted the bands.", "r²SCAN+rVV10 puts Cu's and Ag's filled d levels too high, so such a compound's gap is typically 0.6 to 1.1 eV too narrow, and can close.", "With spin–orbit coupling a gap in r²SCAN+rVV10 is usually too narrow, unless the bands are inverted, so it needn't be nearer the real one than the gap without."], "caution": "Some of these results are doubtful; see the notes after them.", "structure": {"cell": {"a": 6.178, "c": 12.358}, "sites": [["Cu", "2a", 0, 0, 0], ["Cu", "2c", 0, 0.5, 0.25], ["Mg", "2b", 0, 0, 0.5], ["Sn", "2d", 0, 0.5, 0.75], ["Te", "8g", 0.2196, 0.2509, 0.1233]], "relaxed_in": "r²SCAN+rVV10", "starting_structure": "a calculated one from the Open Quantum Materials Database", "slab": {"atoms": 40, "thickness_A": 17.8, "surface_cell": {"a": 7.57, "b": 8.74, "gamma": 90.0}}}, "values": {"mean_surface_energy_J_per_m2": null, "ionisation_energy_eV": null, "electron_affinity_eV": null}, "ground_state": {"method": "r²SCAN+rVV10", "program": "dft", "energy_above_hull_meV_per_atom": 30, "magnetic_order": "none"}, "notes_on_the_results": {"notes": ["As cut, the slab seems to have an electric field inside, from a polar cut or from charge that passes between its sides, and it wasn't relaxed. Another termination of this face needn't have one. Such a field tilts a slab's levels, and makes its energy depend on its thickness. So its figures are unreliable, and none is given as a value."], "on_the_method": {"known_error": "None applies, since it gives no value."}}, "run_times": {"this_property": ["The learned potential PET-OMat, first guess at the structure, which DFT may not use (8 atoms): 7 s on 4 vCPUs (AMD EPYC).", "The learned potential PET-OMat, screening and relaxations of candidate slabs, 5 runs (at most 128 atoms): from 56 s (1 face) to 3.6 min (14 faces) on 16 vCPUs, summing to 9.4 min.", "r²SCAN+rVV10 single point, 44 runs: from 15 s (16 atoms, 90 k-points) to 6.3 min (80 atoms, 32 k-points, cell with vacuum) on 16 vCPUs, summing to 67 min.", "r²SCAN+rVV10 single point, 5 runs (8 atoms): from 22 s (140 k-points) to 40 s (150 k-points) on 4 vCPUs, summing to 2.5 min.", "r²SCAN+rVV10 relaxation in a fixed cell, 14 runs (cell with vacuum): from 26 s (24 atoms, 9 k-points, 5 steps) to 7.3 min (80 atoms, 15 k-points, 11 steps) on 16 vCPUs, summing to 29 min.", "r²SCAN+rVV10 single point with band energies, 2 runs (bands at 17 k-points, cell with vacuum): 2.5 min (40 atoms, 45 k-points) and 3.8 min (64 atoms, 15 k-points) on 16 vCPUs (AMD EPYC).", "r²SCAN+rVV10 single point with band energies (8 atoms, 75 k-points, bands at 1 k-point): 11 s on 4 vCPUs (AMD EPYC).", "HSE06 single point with band energies (8 atoms, 75 k-points, bands at 2 k-points): 18 s on 16 vCPUs (AMD EPYC).", "HSE06 single point (8 atoms, 75 k-points): 53 s on 16 vCPUs (AMD EPYC).", "HSE06 single point with band energies (8 atoms, 75 k-points, bands at 3 k-points): 40 s on 16 vCPUs (AMD EPYC).", "HSE06 single point, 5 runs (cell with vacuum): from 1.7 min (24 atoms, 9 k-points) to 7.9 min (48 atoms, 6 k-points) on 16 vCPUs (AMD EPYC), summing to 21 min.", "Together these used 36 vCPU-hours.", "These runs were for 9 cuts of its faces together."]}}